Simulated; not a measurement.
{"material": "amorphous Sb₂₄As₁₈Se₅₈", "nominal_atomic_percent": {"As": 18.0, "Sb": 24.0, "Se": 58.0}, "how_its_cells_were_made": "A learned potential (a NEP) cooled 6 melts of about 100 atoms (starting temperature 1200 K) at 0.7 K/ps, under 0.3 GPa, and another, PET-MAD, annealed them. VASP, in r²SCAN+rVV10 without spin, then relaxed each glass's atoms and volume at 0 K. The melts were cooled under a load, which was chosen to bring six trial glasses near their measured densities. So fast a quench leaves more disorder than a real glass has, and the composition may really crystallise or unmix.", "cell": "Number 2 of 6. One cell's values scatter about the glass's.", "atoms_in_the_cell": {"As": 18, "Sb": 24, "Se": 58}, "structure": {"method": "A learned potential's quench, last relaxed in r²SCAN+rVV10 by our DFT code.", "cubic_cell_side_angstrom": 14.601, "positions_angstrom": {"As": [[8.12, 3.08, 0.21], [0.89, 8.35, 8.43], [7.66, 13.48, 8.17], [5.71, 10.56, 12.22], [9.44, 2.57, 2.32], [6.21, 9.49, 4.37], [11.39, 5.9, 9.44], [10.9, 12.86, 2.87], [3.16, 4.43, 1.28], [1.38, 7.22, 0.0], [12.21, 7.59, 6.68], [4.91, 3.94, 4.61], [6.31, 5.91, 5.4], [11.46, 13.7, 11.94], [0.03, 1.59, 7.21], [0.57, 2.29, 9.54], [14.31, 10.1, 5.15], [3.67, 4.97, 13.48]], "Sb": [[2.63, 12.24, 12.48], [9.82, 8.53, 3.92], [7.64, 5.74, 9.2], [7.76, 13.01, 4.93], [7.77, 13.18, 1.04], [12.88, 11.48, 14.05], [2.53, 10.61, 1.67], [4.45, 1.13, 0.04], [0.9, 5.52, 11.38], [13.1, 7.77, 2.47], [4.14, 13.0, 3.91], [5.3, 8.09, 0.47], [1.15, 3.7, 3.51], [12.53, 5.38, 13.65], [9.58, 3.26, 10.99], [10.76, 10.02, 11.39], [0.26, 0.09, 2.54], [3.57, 7.87, 10.7], [11.54, 14.35, 8.4], [12.27, 2.3, 4.14], [9.16, 6.24, 0.55], [7.62, 12.4, 11.64], [8.44, 1.95, 6.28], [2.29, 13.82, 9.14]], "Se": [[14.1, 5.65, 1.27], [4.7, 13.79, 12.95], [12.0, 9.88, 6.06], [13.87, 4.04, 5.27], [10.25, 11.21, 13.66], [10.01, 2.44, 13.49], [10.67, 4.61, 1.98], [7.92, 7.28, 2.58], [9.76, 4.58, 8.15], [6.32, 0.31, 6.61], [7.04, 3.74, 10.8], [13.52, 2.25, 1.8], [2.8, 4.87, 5.2], [0.12, 13.8, 7.69], [8.11, 9.15, 5.83], [6.8, 14.55, 3.04], [9.9, 0.05, 5.32], [7.99, 3.36, 4.11], [10.13, 5.84, 11.5], [1.43, 12.45, 0.15], [2.77, 6.73, 1.94], [11.14, 7.75, 0.06], [0.04, 9.07, 0.79], [7.05, 1.01, 14.16], [5.82, 4.85, 7.55], [0.28, 4.58, 8.98], [1.11, 10.35, 7.09], [12.72, 11.45, 2.08], [12.4, 0.85, 10.6], [1.48, 9.45, 10.51], [2.2, 1.31, 3.8], [9.13, 0.5, 9.22], [5.63, 9.38, 10.14], [13.03, 14.06, 13.73], [1.71, 12.04, 3.77], [0.05, 3.69, 12.91], [4.0, 2.76, 12.67], [7.18, 9.44, 13.76], [12.2, 2.04, 7.33], [13.29, 14.53, 4.6], [1.05, 13.99, 11.43], [2.86, 1.71, 8.83], [13.55, 7.16, 12.04], [5.35, 4.25, 2.16], [4.91, 11.82, 1.75], [4.72, 7.72, 5.08], [10.2, 14.19, 0.99], [0.26, 7.85, 4.57], [8.84, 10.94, 9.89], [5.84, 6.01, 13.55], [10.82, 6.42, 5.09], [5.2, 11.29, 5.68], [12.58, 11.81, 10.79], [3.21, 9.01, 13.71], [6.03, 13.53, 9.88], [3.03, 7.28, 8.19], [10.74, 8.05, 8.6], [8.87, 11.42, 2.83]]}}, "density": {"method": "The volume that VASP's r²SCAN+rVV10 gave after the learned potential's quench.", "known_error": "It was about 4% under the measured density in 32 chalcogenide glasses and films.", "g_per_cm3": 4.72}, "thermal_conductivity": {"method": "Calculated by the harmonic theory of Allen and Feldman, in r²SCAN+rVV10 without spin, by our plane-wave PAW DFT code. That relaxed the cell's atoms again at its volume, to 0.003 eV/Å, and found its force constants by perturbation theory, at 300 eV and Γ. They were interpolated to 4×4×4 wavevectors, with the long-ranged forces of the Born charges. A mode's diffusivity sums its couplings to the others by the heat flux, and we gave that sum's delta function a Gaussian's standard deviation of 0.35 meV, which is four spacings of the lower half of the modes. The modes have Bose–Einstein statistics, and the structure is frozen at every temperature. Anharmonicity, the long free paths of sound waves, any electrons' heat and a film's interfaces are left out.", "known_error": "It usually reads low, and it failed its check on changes. For about 35 chalcogenide glasses and films at room temperature, it gave a median of about 0.75 of the measured value, and 0.6 to 1.15 for eight in ten. Most bulk selenides read about 0.7, as did Ge₂Sb₂Te₅, the best-measured film, while one laboratory's films and two Te-rich glasses mostly read high. It followed the changes among bulk Ge–Ga–Se glasses, but among like tellurides it did worse than assuming none. Other temperatures are unchecked, and many such glasses soften or crystallise below 600 K.", "at_300_k_w_per_m_k": 0.149, "along_x_y_and_z_at_300_k_w_per_m_k": [0.148, 0.134, 0.165], "by_temperature_w_per_m_k": {"100 K": 0.134, "150 K": 0.142, "200 K": 0.146, "250 K": 0.148, "300 K": 0.149, "400 K": 0.15, "500 K": 0.15, "600 K": 0.151}}, "dielectric_response": {"method": "Perturbation theory in r²SCAN+rVV10 by our DFT code, on one shifted k-point, with the ions' part from the harmonic modes at Γ. One soft mode can dominate that part in a cell.", "known_error": "These weren't checked against measurements, and defect levels in a quenched cell's gap can inflate them. In 99 chalcogenide cells the electronic constant was a median 6% above that of a method in VASP, and the static one 9%.", "electronic_dielectric_constant": 9.01, "static_dielectric_constant": 17.0, "mean_born_charges_e": {"As": 1.66, "Sb": 2.84, "Se": -1.69}}, "run_times": ["r²SCAN+rVV10 relaxation, perturbation theory with a field and Allen–Feldman sums in our DFT code (100 atoms): 1,054 s on 16 vCPUs (AMD EPYC)."]}